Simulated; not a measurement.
{"formula": "RuSb2", "space_group": "Pnnm", "property": "point defect", "of": {"defect": "interstitial H"}, "method": {"name": "r²SCAN supercell at one k-point, searched from several starting structures in PBEsol, corrected for its size, and set against HSE06's band edges", "program": "VASP 6.6.1, with our DFT code for the band edges and the permittivity, and pydefect 0.10.1 for the correction", "known_error": "Hydrogen's levels were 0.07 eV from measured ones on average in eight semiconductors; formation energies were 0.5 eV off for Schottky and Frenkel pairs, nearly all in halides, and a like calculation of neutral oxygen vacancies was 0.8 eV off."}, "notes": ["Charges from +1 to −1 were calculated, in a supercell of 48 atoms whose images lie 11.1 Å apart. There, at one mean-value k-point, away from Γ, VASP relaxed 14 defect structures with PBEsol, and then, with r²SCAN, the best at each charge that the defect held. A relaxation stops, often at its first step in the second functional, once it is predicted to gain under 4 meV more in the first or 8 meV in the second, and that gain is counted. One that runs out of steps may have up to 50 meV left. The size correction (after Kumagai and Oba) uses a static permittivity of 31 to 36 by axis.", "H₂ is taken as no richer than at 1000 K and 1 bar, and all else is at 0 K.", "Only the nearest neighbours are listed, so longer bonds may be left out."], "caution": "Some of these results are doubtful; see the notes after them.", "values": {"host_band_gap_eV": 0.49, "stable_charges": [1, 0], "further_charges_may_be_stable": true, "transition_levels": [{"charges": "+1/0", "above_valence_band_eV": null, "below_conduction_band_eV": null}], "formation_energy_with_fermi_level_at_valence_band_top_eV": {"+1": 0.81, "0": null}, "formation_energy_with_fermi_level_in_mid_gap_eV": 1.06, "growth_for_these_energies": {"favours_the_defect": "most", "chemical_potentials_from_elements_at_0_K_eV": {"H": -0.71}, "in_equilibrium_with": ["H₂ gas at 1000 K and 1 bar"]}}, "structure": {"cell": {"a": 5.979, "b": 6.714, "c": 3.214}, "sites": [["Ru", "2a", 0, 0, 0], ["Sb", "4g", 0.1825, 0.3588, 0]], "relaxed_in": "r²SCAN", "starting_structure": "a measured one from the Crystallography Open Database"}, "ground_state": {"method": "r²SCAN", "program": "our DFT code", "energy_above_hull_meV_per_atom": 0, "magnetic_order": "none"}, "notes_on_the_results": {"notes": ["Aligned by the mean electrostatic potential, HSE06's valence-band top lies 0.23 eV below r²SCAN's, and its conduction-band bottom 0.12 eV above r²SCAN's, whose gap is 0.14 eV with the supercell's settings. These values leave out spin–orbit coupling, which widens the ground state's gap by 0.03 eV. Unless it is said below, a deep level stays put while those edges move, so its depth changes by that edge's shift.", "The level (+1/0) isn't settled: at a charge of 0, not every starting structure settled in the search for a distortion that traps its electron. It isn't known whether the defect can turn negative.", "At a charge of +1, it has 2 Ru at 1.79 Å.", "These further numbers aren't settled. A state at a charge of 0 isn't counted, since a carrier might trap itself more deeply. If it is counted, then by r²SCAN's own states, at +1, 0 and −1, (+1/0) lies 0.13 eV inside the conduction band.", "These numbers aren't settled, and are only for information. With the Fermi level at the valence-band top, the formation energy came out at 1.29 eV or less at a charge of 0. A bound isn't a run's energy, but that of the next charge with a weakly bound carrier added.", "With the Fermi level at the valence-band top, the formation energy is 2.36 eV at a charge of −1. By these runs that charge is never stable, and in a larger cell the defect may not keep it.", "The remaining notes are on the crystal's structure and ground state.", "In r²SCAN, a gap as narrow as this crystal's is often half the real one, or less."]}, "run_times": {"this_property": ["Our DFT code, r²SCAN single point (6 atoms, 72 k-points): 6 s on 4 vCPUs (AMD EPYC).", "Our DFT code, HSE06 single point with band energies, 3 runs (6 atoms, 108 k-points): from 66 s (bands at 7 k-points) to 93 s (bands at 9 k-points) on 16 vCPUs (AMD EPYC), summing to 4.0 min.", "Our DFT code, r²SCAN single point with band energies (6 atoms, 225 k-points, bands at 4 k-points): 10 s on 4 vCPUs (AMD EPYC).", "Our DFT code, r²SCAN DFPT Γ-point phonons, permittivity and Born charges with their ground state (6 atoms, 300 k-points, further k-points of its own for the field's response): 67 s on 16 vCPUs (AMD EPYC).", "pydefect, finite-size charge corrections, 18 runs: 2 to 3 s each on 4 vCPUs (AMD EPYC), summing to 46 s.", "Its runs, timed or not, include those on the perfect crystal, and any on an element, but not those behind its hull of competing phases."]}}